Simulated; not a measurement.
{"formula": "AgGaSiS4", "space_group": "I-4", "property": "point defect", "of": {"defect": "Ga on Si's site"}, "method": {"name": "r²SCAN supercell at one k-point, searched from several starting structures in PBEsol, corrected for its size, and set against HSE06's band edges", "program": "VASP 6.6.1, with our DFT code for the band edges and the permittivity, and pydefect 0.10.1 for the correction", "known_error": "This sort of defect wasn't checked systematically, but donors' levels deeper than 0.1 eV were 0.4 eV from measured ones on average, and anion vacancies' 0.6 eV, and localised holes were up to 0.8 eV too deep; formation energies were 0.5 eV off for Schottky and Frenkel pairs, nearly all in halides, and a like calculation of neutral oxygen vacancies was 0.8 eV off."}, "notes": ["Charges from +3 to −1 were calculated, in a supercell of 56 atoms whose images lie 11.5 Å apart. There, at one mean-value k-point, away from Γ, VASP relaxed 18 defect structures with PBEsol, and then, with r²SCAN, the best at each charge that the defect held. A relaxation stops, often at its first step in the second functional, once it is predicted to gain under 4 meV more in the first or 8 meV in the second, and that gain is counted. One that runs out of steps may have up to 50 meV left. The size correction (after Kumagai and Oba) uses a static permittivity of 8.1 to 8.2 by axis.", "The remaining notes are on the crystal's structure and ground state.", "r²SCAN puts Cu's and Ag's filled d levels too high, so such a compound's gap is typically 0.6 to 1.1 eV too narrow, and can close."], "caution": "Some of these results are doubtful; see the notes after them.", "structure": {"cell": {"a": 5.735, "c": 9.425}, "sites": [["Ag", "2a", 0, 0, 0], ["Ga", "2b", 0, 0, 0.5], ["Si", "2c", 0, 0.5, 0.25], ["S", "8g", 0.2093, 0.253, 0.3617]], "relaxed_in": "r²SCAN", "starting_structure": "a calculated one from the Alexandria database"}, "values": {"host_band_gap_eV": 3.56, "stable_charges": [0, -1], "further_charges_may_be_stable": true, "transition_levels": [{"charges": "0/-1", "above_valence_band_eV": 0.7, "below_conduction_band_eV": 2.86, "kind": "hole localised at the defect"}], "formation_energy_with_fermi_level_at_valence_band_top_eV": {"+1": 1.32, "0": 1.0, "-1": 1.7}, "formation_energy_with_fermi_level_in_mid_gap_eV": -0.07, "growth_for_these_energies": {"favours_the_defect": "most", "chemical_potentials_from_elements_at_0_K_eV": {"Ga": -2.03, "Si": -2.28}, "in_equilibrium_with": ["elemental S", "solid SiS₂ from the Materials Project", "solid Ga₂S₃ from the Materials Project"]}, "opposite_growth": {"chemical_potentials_from_elements_at_0_K_eV": {"Ga": -0.52, "Si": -0.26}, "in_equilibrium_with": ["elemental Ag", "solid SiS₂ from the Materials Project", "solid AgGaS₂ from the Materials Project"], "adds_to_formation_energy_eV": 0.5}, "unpaired_electrons": {"0": 1, "-1": 0}}, "ground_state": {"method": "r²SCAN", "program": "our DFT code", "energy_above_hull_meV_per_atom": 0, "magnetic_order": "none"}, "notes_on_the_results": {"notes": ["Aligned by the mean electrostatic potential, HSE06's valence-band top lies 0.53 eV below r²SCAN's, and its conduction-band bottom 0.21 eV above r²SCAN's, whose gap is 2.82 eV with the supercell's settings. Unless it is said below, a deep level stays put while those edges move, so its depth changes by that edge's shift.", "At the level (0/−1) the hole is localised on and around one Ag (one with 4 S neighbours). Its energy is taken from the orbital that it empties, in the distorted cell with that orbital filled, since r²SCAN would spread it out, and moves with the valence-band top from r²SCAN to HSE06. In our tests holes that spread this far over their neighbours came out 0.2 to 0.3 eV too deep in a cell of the usual size. It isn't known whether the defect can turn positive, since no starting structure put a second hole into the first one's distortion.", "At a charge of −1, it has 4 S at 2.28 Å, where Si had 4 S at 2.13 Å. At a charge of 0 the defect has the localised hole. 39% of its orbital is on one Ag, with 38% in all on three S nearby. The Ag's 4 bonds to S, of 2.51 to 2.56 Å, change by between −0.05 and +0.01 Å.", "At a charge of +1 it or the atoms near it can rearrange, but the best such structure that was found misses being stable by 0.31 eV where it comes nearest: it has 3 S at 2.16 to 2.23 Å, where Si had 4 S at 2.13 Å (of which 1 S is now 2.86 Å away), and lies 0.6 Å off the site, and one S atom has moved 1.3 Å off its site, and two S have formed a bond of 2.12 Å.", "The following capture's numbers are only for information, and aren't settled, since the carrier is loosely trapped, and in GaN such a one's emission came out 0.8 eV too low. At a charge of 0 the defect can capture an electron from the conduction-band bottom, which frees 2.86 eV. The atoms then move, by 2.7 amu^½ Å in mass-weighted distance, and give 0.26 eV to phonons, so the emission peaks at 2.60 eV. Of that relaxation, 0.10 eV is the correction for the cell's size, mostly for the ions' polarisation beyond it. The motion and its forces are only those within the cell. By the forces that set off that motion, the phonons' mean energy is 36 meV, and so the Huang–Rhys factor is 7.3. That makes the band 0.23 eV wide at half its height in the cold, and 0.29 eV at 300 K. The two states' parabolas cross 6.5 eV up, which is the classical barrier to capture without light. Any error in HSE06's gap passes into these energies.", "With the Fermi level less than 1.85 eV below the conduction-band bottom its energy is below zero, so it would form until it had pushed the Fermi level back.", "Only the nearest neighbours are listed, so longer bonds may be left out. HSE06 often makes so wide a gap too narrow, by a few tenths of an eV or, in the widest, by over 2 eV, so levels may lie further from one edge or both than is given, and one just inside the true gap may be missed. The edges' error also passes into the formation energies of charged states, and of those with a shallow or localised carrier."]}, "run_times": {"this_property": ["Our DFT code, r²SCAN single point (7 atoms, 4×4×4 k-mesh): 6 s on 4 vCPUs (AMD EPYC).", "Our DFT code, HSE06 single point with band energies (7 atoms, 4×4×4 k-mesh, bands at 3 k-points): 27 s on 16 vCPUs (AMD EPYC).", "Our DFT code, r²SCAN single point with band energies (7 atoms, 5×5×5 k-mesh, bands at 4 k-points): 7 s on 4 vCPUs (AMD EPYC).", "Our DFT code, r²SCAN DFPT Γ-point phonons, permittivity and Born charges with their ground state (7 atoms, 4×4×4 k-mesh, further k-points of its own for the field's response): 15 s on 16 vCPUs (AMD EPYC).", "pydefect, finite-size charge corrections, 24 runs: 2 to 3 s each on 4 vCPUs (Intel Xeon), summing to 50 s.", "Its runs, timed or not, include those on the perfect crystal, and any on an element, but not those behind its hull of competing phases."]}}